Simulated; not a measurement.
{"formula": "Cs2Np2SnSe6", "space_group": "C2/m", "property": "magnetic ordering temperature, exchange couplings and magnons", "method": {"name": "r²SCAN linear response, with a classical Monte Carlo", "program": "The DFT code and UppASD 6.0.2", "known_error": "Our tests had too few crystals with such spins to give its error."}, "notes": ["These values belong to the calculated collinear order, which may well not be the real one, and another order would have others.", "The spins are turned slightly, with all the electrons free to relax, and the energy is mapped on E = −Σ J e·e over pairs of unit vectors, so a positive J favours parallel spins.", "The response is on a k-mesh of 45 points, with 232 empty bands and a smearing of 0.05 eV.", "The Curie–Weiss temperature is much rougher than an ordering temperature, and can have the wrong sign where couplings compete.", "With the same couplings, quantum spins S would have mean-field and Curie–Weiss temperatures (S + 1)/S times as large as these classical ones.", "The remaining notes are on the crystal's structure and ground state.", "A partly filled 5f shell has several states in r²SCAN, and a calculation can end in one that is up to 0.1 eV per atom above the lowest, with another gap and another ranking of the magnetic orders.", "The ground state's moments on neptunium are the spins alone, without the orbital moments that spin–orbit coupling brings. The real moments on neptunium, and their order, may be quite different, or they may vanish.", "r²SCAN puts the filled 5f levels of neptunium too high and the empty ones too low, so the real gap may be much wider than r²SCAN's.", "r²SCAN+rVV10 can choose the wrong magnetic order, or give one to a crystal that really has none."], "caution": "Some of these results are doubtful; see the notes after them.", "values": {"neel_temperature_K": null}, "structure": {"cell": {"a": 7.301, "b": 12.658, "c": 8.729, "beta": 105.3}, "sites": [["Cs", "4g", 0, 0.1613, 0], ["Np", "4h", 0, 0.3336, 0.5], ["Sn", "2c", 0, 0, 0.5], ["Se", "4i", 0.2887, 0, 0.3154], ["Se", "8j", 0.2314, 0.173, 0.6838]], "relaxed_in": "r²SCAN+rVV10", "starting_structure": "a calculated one from the Alexandria database"}, "ground_state": {"method": "r²SCAN+rVV10", "program": "dft", "energy_above_hull_meV_per_atom": 37, "magnetic_order": "antiferromagnetic"}, "notes_on_the_results": {"notes": ["Because of the f moments of Np, none of the figures below is given as a value.", "In this calculation it is an insulator. Its spins are Np 3.00 μB, with what they induce around them. Spin–orbit coupling is left out, and the functional describes the f moments of Np badly, so what follows may be far from the truth.", "The chief couplings in meV, each with the first atom's number of such neighbours and how their spins lie: Np–Np +6.52 (3 at 4.22 Å, opposed), −0.37 to +0.37 (6 at 7.30 Å, parallel), −0.11 (2 at 8.43 Å, opposed).", "All of one atom's couplings add up to: Np −19.6 meV. In such a sum each counts as positive where it favours this order. The model fades them out between 7 and 14 Å, and each sum is of the faded ones, though the chief couplings are given whole. In the model, parallel spins lie 19 meV per spin below this order, with the structure held.", "Cooled in UppASD, the model ends in another collinear order, 19 meV per spin below this order. In that state the Np–Np pairs at 4.22 Å that are opposed in this order have a mean cosine of +1.00, and the Np–Np pairs at 8.43 Å that are opposed in this order have a mean cosine of +1.00.", "In a classical Monte Carlo (UppASD) the cooled state orders at 24 K, against 72 K in mean field. That state isn't the collinear order that was calculated. Couplings from small turns may not hold so far from the calculated order, so they suggest only that turning some spins would lower it. In one direction its order has next to no stiffness, since its layers or chains are hardly coupled or since couplings cancel, and a lone layer or chain of such spins never quite orders. So the Monte Carlo's figure is only an estimate: the temperature at which the order spreads across the finite sample that was simulated, or across one of its layers. Whether and where the real crystal orders would depend on its anisotropy and on quantum fluctuations, which are left out. The Curie–Weiss temperature is +72 K for these classical spins.", "In our tests this response put near neighbours' couplings up to about 4 meV too far in favour of the order that it started from. With couplings as weak as these, that can decide whether the order is stable, and raise its temperature and its magnons' energies and speeds.", "The remaining notes are on the crystal's structure and ground state.", "Relaxing the crystal in its magnetic order failed or led to another order, so its structure is not its own minimum."]}, "run_times": {"this_property": ["r²SCAN single point (22 atoms, 30 k-points, spin-polarised, light settings): 2.8 min on 16 vCPUs (Intel Xeon).", "r²SCAN single point with exchange couplings (22 atoms, 45 k-points, spin-polarised): 19 min on 32 vCPUs (Intel Xeon).", "UppASD, classical Heisenberg Monte Carlo temperature scan with the model's ground state (4 spins and 120 couplings per cell, supercells of some thousands of spins): 42 s on 16 vCPUs (Intel Xeon).", "Together these used 11 vCPU-hours."]}}